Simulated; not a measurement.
{"formula": "FePd6Ga", "space_group": "P4/mmm", "property": "plasma frequency and Fermi velocity", "method": {"name": "r²SCAN", "program": "The DFT code and BoltzTraP2 26.3.1", "known_error": "In our tests on 28 metals, its plasma frequencies missed the measured ones by 13% in the median and were mostly too high, most of all in the magnets Fe and FeSn, at 1.7 and 2.6 times the measured."}, "notes": ["BoltzTraP2 interpolated the bands from 2754 irreducible k-points. The sums over the Fermi surface are at 300 K, without spin–orbit coupling. The plasma frequency is Drude's, unscreened. All electrons are taken to have one mean free path λ, which isn't calculated. Correlations that make electrons heavier are left out.", "These are the figures of the magnetic order that is given, and can change much with that order.", "The remaining notes are on the crystal's structure and ground state.", "r²SCAN puts the magnetic metals Cr, Fe and Co too low in energy beside many of their compounds, so one that has been made can seem unstable, most of all where that element is among its competing phases.", "r²SCAN can give a metal moments that are too large, or that the real one lacks, and can choose the wrong order."], "values": {"plasma_frequency_eV": 4.57, "rms_fermi_velocity_1e5_m_per_s": 4.18, "resistivity_times_mean_free_path_1e-16_ohm_m2": 12.2, "lowest_plasma_frequency_eV": 4.51, "highest_plasma_frequency_eV": 4.59, "resistivity_times_mean_free_path_along_best_axis_1e-16_ohm_m2": 12.0, "resistivity_times_mean_free_path_along_worst_axis_1e-16_ohm_m2": 12.7, "spin_polarisation_of_current_percent": 41}, "structure": {"cell": {"a": 3.887, "c": 7.687}, "sites": [["Fe", "1a", 0, 0, 0], ["Pd", "1c", 0.5, 0.5, 0], ["Pd", "1d", 0.5, 0.5, 0.5], ["Pd", "4i", 0, 0.5, 0.2475], ["Ga", "1b", 0, 0, 0.5]], "relaxed_in": "r²SCAN", "starting_structure": "a calculated one from the Alexandria database"}, "ground_state": {"method": "r²SCAN", "program": "dft", "energy_above_hull_meV_per_atom": 35, "magnetic_order": "ferromagnetic"}, "notes_on_the_results": {"notes": ["The plasma frequency is 4.59 eV in the ab plane and 4.51 along c, with a root mean square of 4.57.", "The resistivity times λ is 12.0 × 10⁻¹⁶ Ω m² in the ab plane and 12.7 along c, with a harmonic mean of 12.2.", "The mean plasma frequency is 3.84 eV for the majority spin and 2.47 eV for the minority spin, which add in squares. In these sums the two spins have 0.25 and 0.41 states per eV and atom, with root-mean-square velocities of 5.73 and 2.86 × 10⁵ m/s. With one relaxation time, the current's spin polarisation is 41%, in favour of the majority spin."]}, "run_times": {"this_property": ["r²SCAN single point with band energies, 16 runs (8 atoms, 784 k-points, spin-polarised): from 13 s (bands at 72 k-points) to 25 s (bands at 320 k-points) on 16 vCPUs (AMD EPYC), summing to 5.1 min.", "BoltzTraP2, band interpolation and Boltzmann transport, 5 runs (8 atoms, 15 bands): from 16 s (405 irreducible k-points) to 64 s (2,754 irreducible k-points) on 4 vCPUs (AMD EPYC), summing to 2.3 min.", "Together these used 90 vCPU-minutes."]}}